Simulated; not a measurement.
{"formula": "NaLiZn2Br6", "space_group": "C2/c", "property": "spin–orbit splittings at the band edges", "method": {"name": "r²SCAN with spin–orbit coupling", "program": "dft", "known_error": "In our tests on 11 semiconductors with no atom heavier than tellurium, r²SCAN's split-off energies were typically 5% under the measured ones (in Carrier and Wei, arXiv:cond-mat/0403409), while its gaps are usually too narrow, and its spin splittings have had only one test against measurement (Sakano et al., arXiv:1205.3005)."}, "notes": ["The bands, and so the gap, were made self-consistent with spin–orbit coupling, with no atom moved.", "The crystal has an inversion, which with time reversal keeps every level twofold, so no band's spins are split.", "The remaining notes are on the crystal's structure and ground state.", "The gap of a halide in r²SCAN+rVV10 is typically 25 to 35% too narrow, by our tests."], "caution": "Some of these results are doubtful; see the notes after them.", "values": {"r²SCAN_gap_without_the_coupling_eV": 3.79, "r²SCAN_gap_with_the_coupling_eV": 3.71, "valence_top_at": "Γ", "conduction_bottom_at": "Γ", "valence_spin_splitting_meV": 0, "valence_spin_splitting_coefficient_α_eV_Å": 0, "conduction_spin_splitting_meV": 0, "conduction_spin_splitting_coefficient_α_eV_Å": 0}, "structure": {"cell": {"a": 13.03, "b": 12.209, "c": 6.861, "beta": 101.01}, "sites": [["Na", "4e", 0, 0.0948, 0.25], ["Li", "4e", 0, 0.7372, 0.25], ["Zn", "8f", 0.1914, 0.4126, 0.2873], ["Br", "8f", 0.1211, 0.0917, 0.6444], ["Br", "8f", 0.1228, 0.2574, 0.1017], ["Br", "8f", 0.1315, 0.4192, 0.6066]], "relaxed_in": "r²SCAN+rVV10", "starting_structure": "a calculated one from the Alexandria database"}, "ground_state": {"method": "r²SCAN+rVV10", "program": "dft", "energy_above_hull_meV_per_atom": 22, "magnetic_order": "none"}, "notes_on_the_results": {"notes": ["Without the coupling, the valence edge at Γ has three levels within 310 meV. With it, the second pair of levels there lies 230 meV lower than the first, and the third 554 meV lower. The closest fit to one threefold level has a split-off energy of 381 meV. That doesn't count as a value, since levels so far apart may be unrelated, and fit by chance.", "Without the coupling, the conduction edge isn't a threefold level that lies clear of the other bands, so it gets no split-off energy.", "The remaining notes are on the crystal's structure and ground state.", "The crystal's relaxation moved far from the starting structure."]}, "run_times": {"this_property": ["r²SCAN single point (20 atoms, 24 k-points): 13 s on 4 vCPUs (Intel Xeon).", "r²SCAN single point (20 atoms, 75 k-points): 12 s on 16 vCPUs (Intel Xeon).", "r²SCAN single point with band energies (20 atoms, 24 k-points, bands at 55 k-points): 19 s on 16 vCPUs (Intel Xeon).", "r²SCAN single point with band energies (20 atoms, 24 k-points, bands at 6 k-points): 17 s on 4 vCPUs (Intel Xeon).", "r²SCAN+SOC single point with band energies (20 atoms, 24 k-points, with a search for the band edges over many further k-points): 26 s on 16 vCPUs (Intel Xeon).", "Together these used 17 vCPU-minutes."]}}